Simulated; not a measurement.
{"formula": "AuGeAs", "space_group": "C2", "property": "point defect", "of": {"defect": "Te on As's site"}, "method": {"name": "HSE06 supercell at one k-point, with the atoms held where r²SCAN left them after a search in PBEsol, and corrected for its size", "program": "VASP 6.6.1, with our DFT code for the band gap and the permittivities, and pydefect 0.10.1 for the correction"}, "notes": ["Charges from +3 to −1 were calculated, in a supercell of 48 atoms whose images lie 9.8 Å apart. There, at one mean-value k-point, away from Γ, VASP relaxed 17 defect structures with PBEsol, and then, with r²SCAN, the best at each charge that the defect held. A relaxation stops, often at its first step in the second functional, once it is predicted to gain under 4 meV more in the first or 8 meV in the second, and that gain is counted. One that runs out of steps may have up to 50 meV left. The size correction (after Kumagai and Oba) uses a static permittivity of 16 to 35 by axis.", "Only the nearest neighbours are listed, so longer bonds may be left out.", "A shallow level's depth isn't the hybrid's own, since the model takes its mass and permittivity from the study in r²SCAN."], "caution": "Some of these results are doubtful; see the notes after them.", "values": {"host_band_gap_eV": 0.45, "stable_charges": [1, 0], "transition_levels": [{"charges": "+1/0", "above_valence_band_eV": 0.45, "below_conduction_band_eV": 0.0, "kind": "shallow donor"}]}, "structure": {"cell": {"a": 7.51, "b": 6.267, "c": 6.338, "beta": 118.85}, "sites": [["Au", "4c", 0.2486, 0, 0.2468], ["Ge", "4c", 0.1858, 0.3693, 0.0791], ["As", "4c", 0.1853, 0.1255, 0.5851]], "relaxed_in": "r²SCAN", "starting_structure": "a calculated one from the Materials Project"}, "ground_state": {"method": "r²SCAN", "program": "our DFT code", "energy_above_hull_meV_per_atom": 36, "magnetic_order": "none"}, "notes_on_the_results": {"notes": ["VASP then ran HSE06 on two of the defect's structures and on the perfect cell, with the atoms held. Those are the states that were stable in r²SCAN or might become so, and the hybrid hasn't tested any other charge. The valence-band top is the perfect cell's highest level, moved by r²SCAN's step from its k-point to the true top, and the gap of 0.5 eV is HSE06's by our DFT code. These values leave out spin–orbit coupling, which hardly changes the ground state's gap.", "As the Fermi level rises through the gap, the defect's charge goes from +1 to 0. (+1/0) is shallow: no deeper state of its electron was found, and a hydrogen-like model with a calculated band mass of 0.16 free-electron masses binds it by under 0.01 eV. No negative state was found to be stable in the gap.", "Counting from the valence-band top, the study from r²SCAN's energies, in the same gap, has (+1/0) shallow, under 0.01 eV from the conduction-band bottom by a hydrogen-like model.", "At a charge of +1, it has 1 Ge at 2.64 Å, 1 As at 2.66 Å and 2 Au at 2.67 Å, where As had 1 As at 2.45 Å, 1 Ge at 2.46 Å and 2 Au at 2.53 Å.", "In HSE06 some of the charge is in a band at a charge of 0, so that state is left out.", "At a charge of −1 the extra electrons spread widely from each of the search's usual starting structures that settled in PBEsol, whose conduction band lies too low. So four distorted starting structures were relaxed again at a k-point where that band lies 0.11 eV higher. The lowest structure that kept those electrons localised gave no such state back at the usual k-point, with its atoms held. A DX centre isn't ruled out.", "These further numbers aren't settled. A state at a charge of 0 isn't counted, since some of the charge is in a band. If it is counted, then by HSE06's own states, at +1 and 0, (+1/0) lies 0.24 eV inside the conduction band. The energy of so spread an electron depends on the cell. At its one k-point, the perfect crystal's lowest empty level lies 0.46 eV above the conduction-band bottom, and the electron gains up to 0.13 eV by exchange with itself.", "The remaining notes are on the crystal's structure and ground state.", "The crystal lies 36 meV per atom above another structure of this formula, one from our own calculations in space group Cc.", "In r²SCAN, a gap as narrow as this crystal's is often half the real one, or less."], "on_the_method": {"known_error": "Twenty donors' levels were 0.13 eV from measured ones on average, but the eight deeper than 0.1 eV were 0.3 off and the worst 1.2."}}, "run_times": {"this_property": ["Our DFT code, r²SCAN single point (6 atoms, 75 k-points): 8 s on 4 vCPUs (AMD EPYC).", "Our DFT code, HSE06 single point with band energies, 4 runs (6 atoms, 147 k-points): from 3.0 min (bands at 9 k-points) to 5.5 min (bands at 17 k-points) on 16 vCPUs (AMD EPYC), summing to 18 min.", "Our DFT code, r²SCAN single point with band energies (6 atoms, 144 k-points, bands at 4 k-points): 12 s on 4 vCPUs (AMD EPYC).", "Our DFT code, r²SCAN DFPT Γ-point phonons, permittivity and Born charges with their ground state (6 atoms, 300 k-points, 1,690-point k-mesh for the density and further k-points of its own for the field's response): 3.8 min on 16 vCPUs (AMD EPYC).", "pydefect, finite-size charge corrections, 18 runs: 2 to 3 s each on 4 vCPUs, summing to 39 s.", "Its runs, timed or not, include those on the perfect crystal, and the semilocal search for the defect's structures."]}}